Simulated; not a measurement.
{"film": "amorphous InGaZnO₄", "guest": "Na", "charge": "+1", "method": "Plane-wave PAW DFT in our DFT code, at Γ, in fixed periodic cells with one added atom of the guest. Many starts were proposed by a learned potential, and r²SCAN found every structure here, with a cutoff of 330 eV, coarse grids and a held total spin. Energies are single points at those structures, with a free spin and the program's search for lower electronic states, in r²SCAN, r²SCAN+rVV10 and PBEsol at 570 eV, and in HSE06 and DD-PBE0 at 510 eV. (The cutoffs are smooth, and the program's warnings quote their upper ends, 10% higher.) Another method may prefer another site, spin or path than r²SCAN's. DD-PBE0 is PBE0 with 1/ε∞ of exact exchange, here 0.25. A full shell with a wide gap was tested for a magnetic state only in r²SCAN. There is no spin–orbit coupling, and no thermal or zero-point term. A cell's highest filled and lowest empty Kohn–Sham levels are given where they lie at the guest, shifted for its images, which can put them outside the gap.", "cells": "The film is modelled by 6 periodic cells, with no surface, which were chosen from 8 for a low energy and a wide gap. First the learned potential PET-MAD-S 1.6 quenched them from the melt at a median rate of about 60 K/ps, with springs to keep hot anions from pairing. r²SCAN, in an earlier build of our DFT code, then aged each by keeping whichever of over 100 local disturbances lowered it, and r²SCAN+rVV10 relaxed it to zero stress. This record uses 3 of them.", "check_against_measurements": "This film and charge haven't been checked. In the method's main check, which it missed, singly charged ions' barriers in SiO₂ and As₂Se₃ were about a quarter too low. Six looser comparisons were from 56% too low to 31% too high, and four disputed or doubtful measurements were missed by factors of 2 to 9.", "known_errors": "Cells' barriers scatter by a median 21% of their mean. A missed chain leaves a barrier too high, and a missed site too low. Searched twice as hard from another seed, 11 barriers under 2.8 eV moved by a mean of 7% (37% at worst). Higher ones are usually too high: 11 moved by a mean of 12% (39% at worst), mostly downwards. The RPA, at r²SCAN's structures, differed from 113 full shells' barriers by a mean of 4%, and VASP's r²SCAN from 14 barriers by 1%. In cells four times as large, 9 barriers at charge +1 moved by a mean of 1.4%, and 3 other saddles weren't found again. Real films have rarer and deeper traps, and other defects, than a few small cells do.", "film_alone": {"atoms_in_a_cell": {"Ga": 15, "In": 15, "O": 60, "Zn": 15}, "density_g_per_cm3": 6.12, "r²SCAN_permittivity_at_Γ_as_a_median_of_three_cells": {"static": 12.6, "optical": 3.97}, "gap_at_Γ_eV": {"r²SCAN": 1.51, "r²SCAN+rVV10": 1.47, "PBEsol": 0.96, "HSE06": 2.66, "DD-PBE0": 3.38}}, "definitions": "A cell's barrier is the highest top on the lowest chain of hops found that takes the guest from its lowest site to a site at least 10 Å away, and counts from the lowest site. The search, in r²SCAN, pulled the guest from the low sites in many directions, ran elastic bands between some of them, converged the saddles that mattered, and relaxed to both sides of each. The other methods were run only at the first site and r²SCAN's one or two highest tops, so they can miss their own highest. It's that atom's own barrier, with no field and no other defect. The charge is the whole cell's, and the barrier has no correction for its images. The film's strain energy is that of its atoms as they stand, with the guest taken away, over the untouched film. Its lasting change compares the last site with the first, each emptied and relaxed. Two of the film's atoms count as bonded up to 0.33 Å over their covalent radii's sum, unless both are Si, Ge, B or P and they share two or more N, O or C neighbours. A bond is listed as broken or made only if their distance also changes by over 0.5 Å, and a metal's contacts with metals, Si or Ge aren't listed.", "this_charge's_mean_energy_over_the_stablest_at_mid-gap_eV": {"r²SCAN": 0.0, "HSE06": 0.0}, "mean_barrier_eV": {"r²SCAN": 2.02, "r²SCAN+rVV10": 2.01, "PBEsol": 1.89, "HSE06": 2.08, "DD-PBE0": 2.08}, "methods_spread_percent_of_r²SCAN's": 9, "methods_agree_on_the_cells'_order": true, "rates": {"about": "log₁₀ of the rate a second of such a move, from each method's mean barrier, with an assumed prefactor of 10¹³ a second, no field, and the film and the charge unchanged. An error of 0.2 eV is 1.5 powers of ten at 400 °C.", "100 °C": {"r²SCAN": -14.3, "r²SCAN+rVV10": -14.1, "PBEsol": -12.5, "HSE06": -15.1, "DD-PBE0": -15.1, "r²SCAN's_slowest_and_fastest_cells": [-18.2, -10.3]}, "400 °C": {"r²SCAN": -2.1, "r²SCAN+rVV10": -2.0, "PBEsol": -1.2, "HSE06": -2.6, "DD-PBE0": -2.6, "r²SCAN's_slowest_and_fastest_cells": [-4.3, 0.1]}}, "by_cell": {"cell 1": {"search": "287 pulls and 12 bands met 71 sites and 15 converged saddles, in 6,555 force calls, of which the last 3,579 gained little or nothing.", "barrier_eV": {"r²SCAN": 1.73, "r²SCAN+rVV10": 1.72, "PBEsol": 1.59, "HSE06": 1.72, "DD-PBE0": 1.73}, "r²SCAN": {"lowest_site": {"film's_bonds_changed": {"broken": {"In–O": 2, "Zn–O": 2}, "made": {"In–O": 2, "Zn–O": 2}}, "neighbours_Å": "O 2.27, O 2.29, O 2.39, O 2.68, O 2.74, O 2.84", "guest's_Bader_charge_e": 0.88, "cell's_moment_μB": 0, "film's_strain_energy_eV": 0.87, "atoms_within_3.6_Å_of_the_guest_xyz": "O 1.63 1.30 -0.92; O -2.23 -0.50 0.00; O 1.46 -1.87 -0.27; O -1.23 2.28 0.68; O -0.97 1.03 -2.34; O -1.39 0.33 2.45; Ga -2.10 -1.25 1.75; Ga -2.75 1.27 0.48; Ga 0.57 2.02 -2.28; In 2.65 -0.47 -1.59; O -1.17 -2.33 -1.79; In -0.12 2.07 2.48; Ga 0.63 -2.80 -1.63; O 1.20 -1.30 -2.95; Zn -0.62 -0.69 -3.33; O 1.83 2.50 1.55; O -0.89 -2.44 2.38; O 2.29 -0.72 2.64; Ga -2.92 -1.38 -1.57"}, "highest_top": {"distance_from_the_lowest_site_Å": 8.0, "film's_bonds_changed_since_then": {"broken": {"In–O": 3, "Zn–O": 2}, "made": {"In–O": 2, "Zn–O": 2}}, "neighbours_Å": "O 2.07, O 2.13, O 2.18, O 2.21, O 2.83", "guest's_Bader_charge_e": 0.84, "cell's_moment_μB": 0, "film's_strain_energy_eV": 1.36, "atoms_within_3.6_Å_of_the_guest_xyz": "O 0.45 -1.97 -0.44; O 0.75 0.38 1.95; O -0.37 0.22 -2.13; O -0.53 2.14 0.14; Ga -1.35 1.73 -1.56; Ga -0.63 -1.64 -2.05; Ga -0.91 1.50 2.06; O -1.80 -0.16 2.18; Zn 1.49 2.48 0.06; In -0.23 -1.42 2.53; Zn 2.38 -1.86 -0.72; Ga 2.58 0.03 1.96; Zn 1.57 0.43 -2.83; O -2.25 -2.12 -1.20; O -3.00 1.10 -0.92; O 1.85 2.14 -1.90; O 3.14 1.52 0.60"}, "hops": [{"top_eV": 1.09, "neighbours_at_the_top_Å": "O 2.07, O 2.27, O 2.49, O 2.50, Zn 2.50, O 2.53, O 2.89, In 2.95", "next_site_eV": 0.49, "neighbours_there_Å": "O 2.12, O 2.32, O 2.44, O 2.48, O 2.49, Zn 2.51, O 2.80, In 2.95", "guest_moves_Å": 3.6, "film's_largest_move_Å": 1.8, "lesser_sites_passed": 1}, {"top_eV": 0.8, "neighbours_at_the_top_Å": "O 2.22, O 2.34, O 2.40, O 2.42, O 2.47, In 2.91", "next_site_eV": 0.44, "neighbours_there_Å": "O 2.28, O 2.33, O 2.44, O 2.46, O 2.61, O 2.63", "guest_moves_Å": 0.8, "film's_largest_move_Å": 2.1}, {"top_eV": 1.7, "neighbours_at_the_top_Å": "O 2.27, O 2.28, O 2.38, O 2.51, O 2.64, Zn 2.65, O 2.65, Zn 2.70, O 2.82, Ga 2.84, O 2.88", "next_site_eV": 1.12, "neighbours_there_Å": "O 2.21, O 2.25, O 2.35, O 2.38, O 2.47, O 2.50, Zn 2.57, Zn 2.66, Zn 2.75, O 2.91", "guest_moves_Å": 3.5, "film's_largest_move_Å": 2.2}, {"top_eV": 1.73, "neighbours_at_the_top_Å": "O 2.07, O 2.13, O 2.18, O 2.21, O 2.83", "next_site_eV": 0.81, "neighbours_there_Å": "O 2.17, O 2.24, O 2.26, O 2.38, O 2.58, Zn 2.68", "guest_moves_Å": 4.6, "film's_largest_move_Å": 0.7, "lesser_sites_passed": 2}], "film's_bonds_changed_at_the_end": {"broken": {"In–O": 2, "Zn–O": 2}, "made": {"In–O": 2, "Zn–O": 2}}, "lasting_change_in_the_film_eV": -0.33}}, "cell 2": {"search": "322 pulls and 15 bands met 117 sites and 29 converged saddles, in 10,669 force calls, of which the last 4,042 gained little or nothing.", "barrier_eV": {"r²SCAN": 2.31, "r²SCAN+rVV10": 2.29, "PBEsol": 2.15, "HSE06": 2.37, "DD-PBE0": 2.37}, "r²SCAN": {"lowest_site": {"film's_bonds_changed": {"broken": {"Ga–O": 1, "In–O": 1, "Zn–O": 2}, "made": {"In–O": 1, "Zn–O": 2}}, "neighbours_Å": "O 2.19, O 2.25, O 2.25, O 2.26, O 2.36, O 2.86", "guest's_Bader_charge_e": 0.87, "cell's_moment_μB": 0, "film's_strain_energy_eV": 1.16, "atoms_within_3.6_Å_of_the_guest_xyz": "O -1.01 1.06 1.63; O 0.79 -1.37 -1.61; O 1.26 -1.51 1.10; O -0.35 2.02 -0.93; O -2.05 -0.49 -1.06; O 2.73 0.84 -0.13; Zn -1.54 1.09 -2.16; Ga 2.54 -0.20 1.38; In -1.12 -2.23 -1.61; Ga -1.26 2.78 0.49; Ga 0.36 1.91 2.53; O -1.40 -2.86 0.58; In 1.97 -2.68 -0.53; O 1.87 0.92 2.67; In 1.21 2.36 -2.28; In 0.06 -2.79 2.25; O 2.05 0.57 -2.90"}, "highest_top": {"distance_from_the_lowest_site_Å": 5.8, "film's_bonds_changed_since_then": {"broken": {"In–O": 2, "Zn–O": 2}, "made": {"In–O": 1, "Zn–O": 1}}, "neighbours_Å": "O 2.11, O 2.15, O 2.29, O 2.36, O 2.44, In 2.56, Zn 2.57, O 2.76", "guest's_Bader_charge_e": 0.85, "cell's_moment_μB": 0, "film's_strain_energy_eV": 2.31, "atoms_within_3.6_Å_of_the_guest_xyz": "O -1.66 1.15 0.59; O -1.22 -1.72 -0.38; O 0.82 1.09 -1.84; O 1.72 -1.55 -0.43; O 0.53 -1.02 2.15; In 2.42 0.39 -0.73; Zn -1.31 -1.45 1.67; O 1.29 2.30 0.80; Ga 2.09 -1.64 1.40; In -0.69 3.04 0.07; In -2.83 0.79 -1.05; O -1.94 -0.50 -2.58; Ga -0.50 -3.41 -0.06; O 3.32 -0.23 1.18; Zn -2.31 1.14 2.43; In -0.10 -0.02 -3.54"}, "hops": [{"top_eV": 2.02, "neighbours_at_the_top_Å": "O 2.09, O 2.12, O 2.36, Ga 2.56, Zn 2.58, O 2.63, O 2.64, O 2.67", "next_site_eV": 1.7, "neighbours_there_Å": "O 2.08, O 2.12, O 2.27, O 2.29, O 2.36, In 2.60", "guest_moves_Å": 4.4, "film's_largest_move_Å": 0.5, "lesser_sites_passed": 1}, {"top_eV": 2.31, "neighbours_at_the_top_Å": "O 2.11, O 2.15, O 2.29, O 2.36, O 2.44, In 2.56, Zn 2.57, O 2.76", "next_site_eV": 0.68, "neighbours_there_Å": "O 2.22, O 2.24, O 2.28, O 2.43, O 2.50, In 2.92", "guest_moves_Å": 2.9, "film's_largest_move_Å": 1.5, "lesser_sites_passed": 1}, {"top_eV": 2.24, "neighbours_at_the_top_Å": "O 2.14, O 2.27, O 2.34, O 2.35, O 2.39, Zn 2.61, Zn 2.62, Zn 2.64", "next_site_eV": 0.82, "neighbours_there_Å": "O 2.17, O 2.22, O 2.27, O 2.38, O 2.48", "guest_moves_Å": 0.7, "film's_largest_move_Å": 0.7, "lesser_sites_passed": 5}, {"top_eV": 1.19, "neighbours_at_the_top_Å": "O 2.16, O 2.22, O 2.29, O 2.40, O 2.40, O 2.86", "next_site_eV": 0.73, "neighbours_there_Å": "O 2.19, O 2.26, O 2.34, O 2.37, O 2.40, O 2.76", "guest_moves_Å": 0.3, "film's_largest_move_Å": 1.4}, {"top_eV": 0.99, "top_is": "the highest point of a pull or a band, as no saddle converged", "neighbours_at_the_top_Å": "O 2.15, O 2.21, O 2.33, O 2.41, O 2.59", "next_site_eV": 0.34, "neighbours_there_Å": "O 2.16, O 2.26, O 2.28, O 2.36", "guest_moves_Å": 0.6, "film's_largest_move_Å": 1.0, "lesser_sites_passed": 1}, {"top_eV": 1.27, "neighbours_at_the_top_Å": "O 2.10, O 2.10, O 2.38, Zn 2.59, O 2.67, O 2.81, O 2.89", "next_site_eV": 1.26, "neighbours_there_Å": "O 2.10, O 2.13, O 2.42, O 2.44, O 2.57, Zn 2.71", "guest_moves_Å": 3.8, "film's_largest_move_Å": 0.9, "lesser_sites_passed": 1}], "film's_bonds_changed_at_the_end": {"broken": {"Ga–O": 5, "In–O": 6, "Zn–O": 6}, "made": {"Ga–O": 4, "In–O": 7, "Zn–O": 6}}, "lasting_change_in_the_film_eV": -0.28}}, "cell 3": {"search": "239 pulls and 22 bands met 72 sites and 18 converged saddles, in 8,514 force calls, of which the last 3,619 gained little or nothing.", "barrier_eV": {"r²SCAN": 2.01, "r²SCAN+rVV10": 2.01, "PBEsol": 1.93, "HSE06": 2.15, "DD-PBE0": 2.15}, "r²SCAN": {"lowest_site": {"film's_bonds_changed": "none", "neighbours_Å": "O 2.26, O 2.28, O 2.39, O 2.62, O 2.65, O 2.90, Zn 3.23", "guest's_Bader_charge_e": 0.88, "cell's_moment_μB": 0, "film's_strain_energy_eV": 0.65, "atoms_within_3.6_Å_of_the_guest_xyz": "O 0.79 2.00 -0.71; O -1.22 -1.80 0.68; O 2.09 -0.72 -0.90; O -0.11 0.95 2.44; O -2.45 0.21 1.01; O 1.90 -0.91 1.99; In 0.16 2.73 1.23; In -1.36 -0.76 2.61; Ga 2.43 -1.85 0.49; Zn 2.62 1.70 -0.13; O 0.47 -0.26 -3.14; Zn 0.77 1.64 -2.63; Zn -1.03 -1.49 -2.68; Ga -3.03 -1.30 -0.02; Ga -0.40 -3.34 0.16; O 2.22 1.92 1.81; O -1.48 3.21 0.05; Ga 2.06 -1.15 -2.68"}, "highest_top": {"distance_from_the_lowest_site_Å": 2.7, "film's_bonds_changed_since_then": {"broken": {"Ga–O": 2, "Zn–O": 1}, "made": {"Ga–O": 1, "Zn–O": 1}}, "neighbours_Å": "O 2.10, O 2.10, O 2.26, O 2.33, Zn 2.46, Zn 2.72", "guest's_Bader_charge_e": 0.85, "cell's_moment_μB": 0, "film's_strain_energy_eV": 2.25, "atoms_within_3.6_Å_of_the_guest_xyz": "O -0.38 1.59 1.32; O -1.00 -1.51 1.07; O 1.58 0.74 -1.44; O -0.57 -1.42 -1.76; Zn 0.05 1.93 -1.53; Ga -0.34 -2.51 -0.33; Zn 2.44 -0.92 -0.77; O 1.52 -2.48 -0.05; O -1.79 1.78 -1.51; Ga -0.78 0.69 2.86; In -2.47 2.14 0.51; O -2.64 0.63 1.97; O 3.21 -0.14 1.03"}, "hops": [{"top_eV": 2.01, "neighbours_at_the_top_Å": "O 2.10, O 2.10, O 2.26, O 2.33, Zn 2.46, Zn 2.72", "next_site_eV": 0.84, "neighbours_there_Å": "O 2.12, O 2.24, O 2.30, O 2.41, O 2.52, Zn 2.75, Zn 2.78", "guest_moves_Å": 4.2, "film's_largest_move_Å": 0.8}, {"top_eV": 1.81, "neighbours_at_the_top_Å": "O 2.07, O 2.09, O 2.36, O 2.42, O 2.56, In 2.58, O 2.84", "next_site_eV": 0.89, "neighbours_there_Å": "O 2.26, O 2.26, O 2.27, O 2.33, O 2.41, O 2.45, In 2.70", "guest_moves_Å": 4.4, "film's_largest_move_Å": 1.0, "lesser_sites_passed": 4}, {"top_eV": 1.93, "neighbours_at_the_top_Å": "O 2.09, O 2.15, O 2.31, In 2.58, O 2.62, O 2.62, O 2.81", "next_site_eV": 1.47, "neighbours_there_Å": "O 2.05, O 2.10, O 2.15, O 2.22", "guest_moves_Å": 2.6, "film's_largest_move_Å": 1.7}, {"top_eV": 1.95, "neighbours_at_the_top_Å": "O 2.11, O 2.33, O 2.34, O 2.40, Zn 2.50, O 2.89", "next_site_eV": 1.41, "neighbours_there_Å": "O 2.17, O 2.27, O 2.36, O 2.40, O 2.69, Zn 2.75, O 2.77", "guest_moves_Å": 2.3, "film's_largest_move_Å": 1.6, "lesser_sites_passed": 1}, {"top_eV": 1.71, "neighbours_at_the_top_Å": "O 2.18, O 2.27, O 2.28, O 2.56, O 2.67, Zn 2.71, O 2.81", "next_site_eV": 0.38, "neighbours_there_Å": "O 2.23, O 2.28, O 2.31, O 2.48, In 2.90", "guest_moves_Å": 2.1, "film's_largest_move_Å": 1.8, "lesser_sites_passed": 1}], "film's_bonds_changed_at_the_end": "none", "lasting_change_in_the_film_eV": 0.0}}}, "run_times": ["further relaxations at one charge, in r²SCAN at the searches' cutoff, in our DFT code, 3 runs (106 atoms): 781 to 1,048 s each on 8 vCPUs (AMD EPYC).", "a stretch of the search for hops, in r²SCAN at the searches' cutoff, in our DFT code, 9 runs (106 atoms): 3,869 to 7,985 s each on 8 vCPUs (AMD EPYC, Intel Xeon).", "single points in r²SCAN, with the search for lower states, in our DFT code, 11 runs (105 to 106 atoms): 66 to 385 s each on 8 vCPUs (AMD EPYC).", "single points in r²SCAN, then r²SCAN+rVV10, then PBEsol, with the search for lower states, in our DFT code, 9 runs (106 atoms): 73 to 170 s each on 8 vCPUs (AMD EPYC).", "single points in HSE06, then DD-PBE0, with the search for lower states, in our DFT code, 9 runs (106 atoms): 14 to 55 s each on one H200.", "relaxations of the film with the guest taken out, in r²SCAN at the searches' cutoff, in our DFT code, 3 runs (105 atoms): 177 to 252 s each on 4 vCPUs (AMD EPYC, Intel Xeon).", "bands that could complete a lower chain, in r²SCAN at the searches' cutoff, in our DFT code (106 atoms): 29 s on one H100."]}